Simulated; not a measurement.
{"formula": "BaCoRhO6", "space_group": "P1", "property": "band gap and magnetic moments under pressure", "method": {"name": "r²SCAN+U (U = 2.3 eV on Co), from cells of slightly less and more volume with the shape and atoms relaxed, at 0 K", "program": "dft", "known_error": "In our tests of r²SCAN on nine mostly stiff crystals without moments, the gap's dE/d ln V was on average 1.0 eV from the measured one and its dE/dP 7 meV per GPa, though a soft crystal's error per GPa can be many times that, and those tests say nothing of a magnet's slopes."}, "notes": ["The remaining notes are on the crystal's structure and ground state.", "The crystal's structure is within 0.1 Å of space group P312.", "r²SCAN+U can choose the wrong magnetic order, or give one to a crystal that really has none.", "With a U, an order of the d orbitals can distort a crystal far more than it really does."], "caution": "Some of these results are doubtful; see the notes after them.", "structure": {"cell": {"a": 4.994, "b": 5.038, "c": 5.786, "alpha": 89.84, "beta": 89.55, "gamma": 60.61}, "sites": [["Ba", "1a", 0, 0, 0], ["Co", "1a", 0.3301, 0.3272, 0.5013], ["Rh", "1a", 0.6652, 0.6685, 0.5013], ["O", "1a", 0.0071, 0.6154, 0.3177], ["O", "1a", 0.0115, 0.3771, 0.6843], ["O", "1a", 0.3742, 0.0157, 0.3205], ["O", "1a", 0.3749, 0.6124, 0.6815], ["O", "1a", 0.6132, 0.0041, 0.687], ["O", "1a", 0.6191, 0.3737, 0.323]], "relaxed_in": "r²SCAN+U (U = 2.3 eV on Co)", "starting_structure": "a calculated one from the Alexandria database"}, "values": {"gap_slope_with_pressure_meV_per_GPa": -12.6, "gap_slope_with_log_volume_eV": 1.24, "least_direct_gap_slope_with_log_volume_eV": 0.97, "log_moment_slope_with_log_volume": 0.35, "hydrostatic_bulk_modulus_GPa": 98.5}, "ground_state": {"method": "r²SCAN+U", "program": "dft", "energy_above_hull_meV_per_atom": 93, "band_gap_eV": 0.46, "magnetic_order": "antiferromagnetic"}, "notes_on_the_results": {"notes": ["With 2% less and more volume (steps of 0.02 in ln V), and the shape and atoms relaxed, in the same magnetic order, the pressure changes by +2.06 and −1.88 GPa, which is a bulk modulus of 98.5 GPa. Each 1% of volume changes a by 0.26%, b by 0.20% and c by 0.54%, and the angles too.", "The r²SCAN+U gap changes by −27 meV when squeezed and by +23 meV when stretched, so dE/d ln V is 1.24 eV and dE/dP is −12.6 meV per GPa.", "The least direct gap changes by −21 meV when squeezed and by +18 meV when stretched, so its dE/d ln V is 0.97 eV and its dE/dP is −9.8 meV per GPa.", "The integral of the spin density's size, which is 0.43 μB per atom, changes by −0.71% when squeezed and by +0.68% when stretched, so d ln m/d ln V is 0.35.", "A slope of under 1 eV in the volume is within the method's error, so even its sign is unsure.", "The remaining notes are on the crystal's structure and ground state.", "The crystal's relaxation began in space group P312 with 9 atoms in the primitive cell, and didn't keep that symmetry.", "The crystal has moments on Rh, which has no U, and in our tests on such compounds the gap in r²SCAN+U was typically a third of HSE06's.", "The ground state leaves out spin–orbit coupling, which is strong on Rh, and can change or remove the moments, and with them the order and any gap."]}, "run_times": {"this_property": ["r²SCAN+U relaxation in a fixed cell, 9 runs (18 atoms, 150 k-points, spin-polarised): from 41 s (1 step) to 2.0 min (7 steps) on 16 vCPUs (AMD EPYC), summing to 12 min.", "r²SCAN+U single point with band energies, 3 runs (18 atoms, 150 k-points, bands at 62 k-points, spin-polarised): 42 to 48 s each on 16 vCPUs (AMD EPYC), summing to 2.3 min.", "Together these used 3.8 vCPU-hours."]}}